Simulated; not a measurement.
{"formula": "Sr2Pd3Ga4Al", "space_group": "P-4m2", "property": "Bader charges", "method": {"name": "r²SCAN, with Bader's analysis of the density", "program": "our DFT code", "known_error": "In our tests on over 100 crystals, our DFT code's and VASP's mean charges of an element differed by 0.01 e in the median, and by about 0.3 e at most, in perchlorates, where our DFT code's match a calculation with all the electrons."}, "notes": ["Sites are numbered by element in the order of the structure's list, and are given only where an element's atoms differ by 0.05 e or more.", "A Bader charge is not an oxidation state: in a salt it's usually smaller, and in an alloy it also counts how the atoms share the space.", "Our own script averages the atoms' charges, and gives any maximum of the density on a bond between two like atoms of a non-metal or metalloid to those atoms.", "Electrons between the atoms, as in an electride, count as an atom's unless the density has a maximum there."], "structure": {"cell": {"a": 4.315, "c": 10.815}, "sites": [["Sr", "2g", 0, 0.5, 0.2523], ["Pd", "1a", 0, 0, 0], ["Pd", "2g", 0, 0.5, 0.6262], ["Ga", "1c", 0.5, 0.5, 0.5], ["Ga", "1d", 0, 0, 0.5], ["Ga", "2g", 0, 0.5, 0.865], ["Al", "1b", 0.5, 0.5, 0]], "relaxed_in": "r²SCAN", "starting_structure": "a calculated one from the Alexandria database"}, "values": {"mean_charges_e": {"Sr": 1.39, "Pd": -1.0, "Ga": -0.2, "Al": 1.02}, "charges_of_unlike_sites_e": {"Pd1": -0.91, "Pd2": -1.05, "Ga1": 0.24, "Ga2": 0.23, "Ga3": -0.63}, "mean_basin_volumes_Å3": {"Sr": 18.5, "Pd": 24.0, "Ga": 19.7, "Al": 13.5}}, "ground_state": {"method": "r²SCAN", "program": "our DFT code", "energy_above_hull_meV_per_atom": 81, "magnetic_order": "none"}, "run_times": {"this_property": ["Our DFT code, r²SCAN single point with Bader charges (10 atoms, 432 k-points): 28 s on 4 vCPUs (AMD EPYC)."]}}